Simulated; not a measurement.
{"formula": "SrRhO3", "space_group": "Cmcm", "property": "optical response and colour of a metal", "method": {"name": "r²SCAN", "program": "dft", "known_error": "In our tests on 21 metals, its reflectance near 633 nm missed the measured one by 4 percentage points in the median, but by 19 to 28 in copper, TiN and AuAl₂, and in an earlier test by 38 in VN."}, "notes": ["The spectrum is that of independent particles, without local fields or spin–orbit coupling. The free electrons' damping isn't calculated, but taken as 0.1 eV. The transitions between bands are smeared by 0.1 eV, and their lifetimes, which would smooth peaks and dips, are left out.", "A reflectance is a flat surface's at normal incidence, and the colour is that of its mirror reflection in daylight. They and ε are means over polarisations. The film is free-standing and has that mean ε, and the sunlight is AM1.5G. The sphere is far smaller than the wavelength, and a value for a range is a mean over photon energy.", "These are the figures of the magnetic order that is given, and can change much with that order. The plasma energy and colour can be far off if the moments are false.", "The lowest plasmon is taken as the first energy at which ε₁ rises through zero with an ε₂ under 2, or under 5 if that zero is sharp.", "The remaining notes are on the crystal's structure and ground state.", "Without a U, r²SCAN can turn an insulating oxide or halide with moments into a metal.", "r²SCAN can give a metal moments that are too large, or that the real one lacks, and can choose the wrong order."], "caution": "The crystal's structure or ground state is in some doubt; see the notes after the results.", "values": {"unscreened_plasma_energy_of_free_electrons_eV": 1.62, "least_unscreened_plasma_energy_over_polarisations_eV": 0.47, "polarisation_of_plasmon_and_onset": "along c", "lowest_plasmon_eV": null, "interband_onset_eV": null, "reflectance_percent": {"450 nm": 30, "550 nm": 27, "633 nm": 27, "650 nm": 27}, "permittivity_at_633_nm": {"ε1": 8.6, "ε2": 4.3}, "interband_ε2": {"0.5 eV": 6.6, "0.75 eV": 2.5, "1 eV": 1.9, "1.25 eV": 1.4, "1.5 eV": 1.1, "2 eV": 4.5, "3 eV": 6.0, "5 eV": 7.8}, "colour_CIELAB": {"L*": 60, "a*": 1, "b*": -2, "C*": 2}, "sunlight_absorbed_by_an_opaque_piece_percent": 74, "daylight_through_a_10_nm_film_percent": 57, "width_of_hyperbolic_range_eV": 0.46, "absorption_of_a_small_sphere_in_water_um2_per_um3": {"400 to 700 nm": 9.8, "700 to 1350 nm": 3.1}, "mean_interband_ε2_from_800_to_2500_nm": 2.2}, "structure": {"cell": {"a": 3.176, "b": 10.181, "c": 7.479}, "sites": [["Sr", "4c", 0, 0.2495, 0.25], ["Rh", "4a", 0, 0, 0], ["O", "4c", 0, 0.9368, 0.25], ["O", "8f", 0, 0.3788, 0.5457]], "relaxed_in": "r²SCAN", "starting_structure": "a calculated one from the Alexandria database"}, "ground_state": {"method": "r²SCAN", "program": "dft", "energy_above_hull_meV_per_atom": 0, "magnetic_order": "ferromagnetic", "kind_of_order_is_decided_in_this_method": false}, "notes_on_the_results": {"notes": ["The free electrons' plasma energy is 1.62 eV (1.7 along a, 0.5 along b and 2.2 along c). The plasmon is given for light polarised along c, where the crystal conducts best. That polarisation's ε₁ first rises through zero at 0.93 eV, but with an ε₂ of 3.8 that is too damped to count as a plasmon. With such a loss a zero counts only if its width is under a fifth of its energy, and this one's width is 0.38 eV. That polarisation has no plasmon up to 24 eV. By axis, the lowest plasmons are: 6.33 eV (a zero at 0.83 eV is too damped) along a, none under 8 eV (a zero at 0.14 eV is too damped) along b and none under 8 eV (a zero at 0.93 eV is too damped) along c.", "Up to 8 eV, the mean ε₂ of the transitions between bands has local peaks of 6.6 at 2.9 eV, 8.8 at 4.8 eV and 5.6 at 6.5 eV. For light polarised along c, the ε₂ of the transitions between bands is already over 1 at 0.3 eV, the lowest energy that is looked at, so no onset is given.", "At 633 nm, by axis, ε is 8.1 + 2.3i along a, 6.7 + 2.1i along b and 11 + 8.4i along c. Depending on the polarisation, it reflects 24% along a, 21% along b and 36% along c, a contrast of 15 points.", "Between 0.5 and 5 eV, a small sphere of it in water absorbs with its most prominent peak at 0.81 eV, where its cross-section for each volume is 12 μm² per μm³ and ε is −3.1 + 4.2i for the polarisation that absorbs most. By 5 eV that cross-section has risen further, to 34. The sphere's plasmon needs ε₁ near −3.5 and a small ε₂.", "From 0.31 eV to 0.77 eV the crystal is hyperbolic: ε₁ is negative for one polarisation and positive for another, and in both larger in size than ε₂. The loss matters least at 0.56 eV, where ε is −9.1 + 8.1i along a, 6.1 + 0.55i along b and −19 + 8.9i along c. Its lower end is set by the negative ε₁, and just beyond it ε is −66 + 66i along c. Its upper end is set by the negative ε₁, and just beyond it ε is −4.2 + 4.3i along c. The next widest such range is from 5.70 to 5.90 eV.", "The remaining notes are on the crystal's structure and ground state.", "The magnetic order is undecided, since the lowest states are too close to rank with confidence.", "The ground state leaves out spin–orbit coupling, which is strong on Rh, and can change or remove the moments, and with them the order and any gap."]}, "run_times": {"this_property": ["r²SCAN single point with independent-particle optics (10 atoms, 768 k-points, 106 bands, k·p interpolation between the k-points, spin-polarised): 49 s on 16 vCPUs (AMD EPYC)."]}}